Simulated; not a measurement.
{"material": "amorphous SiO₂/largely crystalline HfO₂ with an oxide layer of Pa", "family": "dipole layers between amorphous silica and largely crystalline hafnia", "design": {"dopant": "Pa", "codopant": null, "share": 50}, "added_cations_1e14_per_cm2": {"Pa": 7.26}, "method": "Learned potentials made this structure. NEP89 quenched the two films, and PET-MAD relaxed them, and then, with every mass set to 25 u, melted the middle of the stack at 5000 K, held it at 3200 K for 4.5 ps, cooled it to 1400 K in 9 ps and then to 100 K, and relaxed it. r²SCAN at 500 eV (PAW, Γ point, dipole correction) then relaxed it for up to 12 steps, towards 0.12 eV/Å. Atoms tagged 0 stayed where the potentials put them, and those tagged 2 moved as one body. The undoped stacks' and crystalline oxides' values were calculated beforehand in the DFT code, with the same PAW files. A threshold shift is the vacuum step of a blank, which is the same stack with a layer of HfO₂, less this stack's.", "check_against_measurements": "This method missed its check: for six elements, differences between mean shifts were 0.32 V off, where 0.25 was allowed and predicting no change gives 0.44. That supports a large change's direction, and not its size. The other quantities are unchecked. No measured shift was compared for Pa.", "limits": "There is no silicon channel, gate metal or fixed charge, and the layer was put at the interface by hand. The potentials have no explicit long-range electrostatics. PET-MAD's energies favour large dipoles more than r²SCAN's do, so it probably exaggerates differences between layers. The slab's free faces can set its gap. The melt's height is fixed by an assumed volume for each oxide, which the added thickness mostly repeats.", "note": "This is one small glass. Its step scatters from glass to glass by 0.6 to 1.2 V, depending on the layer, so only the mean of many is a prediction. A state's shares are as the DFT code divides it among the atoms, and another division would give other shares.", "zero_of_the_shifts": "The blank only adds HfO₂ to HfO₂, which should shift nothing, yet its vacuum step lies 0.26 ± 0.05 V from that of the stack with no layer, for an unknown cause. So the zero of these shifts is unsure by about that much, and those from the blank were mostly more negative than the measured ones.", "threshold_shift_of_all_cells_V": {"mean": -0.263, "standard_error": 0.056, "cells": 127, "mean_from_the_stack_with_no_layer": 0.001}, "r2SCAN": {"vacuum_step_hafnia_less_silica_eV": -0.993, "slab_gap_eV": 2.855, "highest_filled_state_shares": {"O": 0.89, "Si": 0.0, "Hf": 0.02, "Pa": 0.09}, "lowest_empty_state_shares": {"O": 0.12, "Si": 0.01, "Hf": 0.0, "Pa": 0.87}, "threshold_shift_V": -0.034, "largest_force_left_eV_per_angstrom": 0.11, "dopants": {"Pa": {"effective_coordination_number": 5.11, "oxygen_bond_angstrom": 2.155, "share_of_its_oxygens_on_Si": 0.3, "share_of_its_oxygens_on_Hf": 0.48}}, "Si_O_Si_bridges": 43, "oxygens_on_one_Si": 10, "O_O_bonds": 0}, "structure_from_the_learned_potentials": {"cell_angstrom": [10.5, 10.5, 30.0], "elements": "O Si O Si O O O O O O Si O Si O O O O Si O Si O O O Si O O Si O O O O Si Si Si O O Si O Si O O O O O O O Si Si Si O Si O Si Si O Si O O O O Si O Si Si O O O O O O Si O O Hf O O O O O O O Hf O O Hf O O Hf Hf Hf Hf O O O O O Hf O O O O O Hf O Hf Hf Hf O Hf O Hf Hf O O O Hf O Hf Hf O O O O Hf O O O O O O Hf O O Hf O O Hf O O Hf Hf O O O Pa O O O O O O Pa O O O O Pa O Pa O O O O O Pa Pa O Pa O O Pa O", "tags": "1000110001011011010110111001100111110001110011100010011110000100000001001121121222111222111222112121122121211221121121122122122221122211211222111111111111111111111111111111", "positions_angstrom": [[1.65, 3.244, 10.207], [8.499, 0.38, 6.516], [6.005, 5.307, 8.108], [9.253, 5.872, 7.051], [4.971, 10.196, 12.074], [6.923, 3.819, 10.067], [2.183, 1.842, 8.297], [8.112, 10.235, 7.959], [0.698, 2.908, 6.376], [6.753, 8.694, 9.072], [9.8, 2.844, 7.223], [1.147, 8.538, 14.775], [1.002, 1.926, 9.402], [5.594, 0.103, 7.49], [3.863, 1.728, 10.77], [6.098, 2.065, 12.148], [1.512, 9.627, 7.965], [5.807, 9.566, 13.351], [10.091, 1.973, 8.56], [7.992, 7.65, 9.432], [4.296, 4.071, 9.757], [7.318, 10.379, 5.504], [6.245, 0.738, 9.942], [3.276, 3.25, 10.707], [7.175, 8.935, 12.682], [7.854, 5.862, 6.219], [1.434, 7.113, 6.202], [8.56, 6.985, 15.401], [2.892, 8.223, 9.898], [1.994, 0.681, 5.936], [9.397, 4.352, 7.59], [8.64, 9.151, 12.015], [6.086, 2.011, 13.77], [0.035, 0.937, 12.031], [4.885, 8.622, 14.258], [3.778, 6.718, 12.046], [5.011, 2.874, 6.301], [5.503, 6.865, 6.001], [4.252, 7.87, 6.009], [7.372, 6.382, 10.222], [8.849, 8.489, 10.547], [0.756, 0.847, 10.563], [9.069, 6.907, 8.314], [4.816, 9.271, 5.293], [1.451, 6.183, 10.843], [1.808, 8.397, 12.208], [7.757, 4.972, 10.908], [2.5, 8.381, 8.357], [2.096, 2.129, 6.692], [8.59, 2.023, 6.494], [2.533, 7.348, 11.23], [5.71, 4.23, 5.72], [5.738, 3.947, 8.984], [0.775, 8.95, 13.278], [3.647, 3.465, 17.602], [5.267, 1.033, 11.217], [0.845, 0.069, 13.131], [1.685, 7.072, 7.821], [0.053, 6.23, 6.083], [9.991, 10.393, 6.21], [1.025, 9.971, 6.435], [7.446, 5.076, 12.484], [6.66, 10.376, 8.671], [6.28, 5.552, 6.507], [3.852, 8.416, 7.475], [5.303, 1.534, 5.419], [3.381, 3.003, 6.267], [5.571, 2.79, 7.846], [1.128, 8.597, 5.607], [3.972, 8.373, 17.773], [5.718, 0.02, 5.866], [2.946, 6.941, 5.516], [0.698, 6.462, 16.761], [8.139, 9.388, 19.304], [6.356, 9.264, 22.887], [1.258, 9.164, 17.248], [0.647, 3.774, 16.914], [6.353, 4.018, 22.889], [8.763, 2.265, 17.915], [8.106, 3.691, 24.7], [8.105, 8.943, 24.7], [4.603, 5.132, 23.182], [1.102, 0.084, 21.105], [6.463, 8.241, 19.078], [9.938, 1.554, 20.613], [9.854, 9.266, 22.884], [1.112, 1.249, 24.647], [8.104, 10.38, 23.174], [3.802, 2.163, 16.032], [2.763, 1.42, 20.613], [4.651, 4.218, 19.237], [9.857, 1.291, 22.693], [4.606, 1.249, 24.646], [2.852, 4.019, 22.889], [5.799, 1.845, 16.657], [9.352, 4.615, 10.783], [4.606, 10.379, 23.175], [4.57, 5.334, 21.036], [1.102, 3.689, 24.707], [9.789, 8.103, 18.807], [9.746, 8.449, 12.993], [6.355, 6.542, 22.698], [2.854, 7.795, 24.279], [5.573, 5.379, 14.594], [2.854, 2.542, 24.274], [2.18, 5.066, 16.99], [9.855, 2.545, 24.275], [1.09, 5.478, 21.115], [1.042, 9.501, 19.206], [1.1, 8.942, 24.701], [1.104, 5.13, 23.182], [9.891, 6.647, 20.503], [3.003, 5.574, 18.841], [2.857, 1.296, 22.687], [1.571, 5.695, 13.494], [2.796, 6.54, 20.608], [4.6, 3.689, 24.703], [6.427, 6.812, 20.56], [4.775, 9.396, 19.297], [9.858, 4.014, 22.888], [8.097, 1.252, 24.644], [4.362, 2.651, 20.497], [1.111, 6.502, 24.651], [1.103, 10.382, 23.174], [8.078, 5.44, 21.012], [2.859, 6.545, 22.695], [2.853, 9.27, 22.892], [9.854, 6.541, 22.697], [8.106, 6.501, 24.653], [8.232, 7.92, 20.778], [6.388, 1.552, 20.529], [6.353, 1.292, 22.688], [4.606, 8.939, 24.7], [6.355, 7.793, 24.279], [6.292, 2.981, 19.013], [8.03, 0.158, 21.013], [9.855, 7.798, 24.276], [8.262, 2.681, 20.599], [2.879, 0.013, 19.152], [6.352, 2.544, 24.272], [8.106, 5.131, 23.18], [4.605, 6.499, 24.657], [4.718, 0.154, 21.03], [6.239, 5.523, 19.008], [3.229, 8.738, 15.905], [0.136, 2.453, 12.6], [3.93, 0.102, 16.104], [4.438, 7.876, 20.581], [9.055, 0.244, 11.909], [6.416, 0.251, 18.973], [9.735, 5.389, 18.967], [0.543, 4.678, 12.039], [1.311, 7.882, 20.322], [6.331, 0.408, 14.21], [3.197, 6.499, 15.752], [2.667, 3.948, 15.26], [8.12, 4.14, 18.8], [9.446, 1.197, 15.395], [3.697, 5.415, 13.816], [9.803, 4.416, 14.198], [4.643, 2.542, 14.25], [7.306, 2.792, 14.464], [3.0, 3.926, 12.14], [1.138, 2.501, 20.227], [7.733, 5.06, 14.649], [7.66, 1.196, 16.455], [9.898, 0.162, 19.176], [9.962, 8.029, 16.478], [1.88, 1.481, 15.691], [7.819, 4.521, 16.62], [0.435, 2.747, 15.15], [8.337, 9.596, 17.113]]}, "structure_after_r2SCAN": {"cell_angstrom": [10.5, 10.5, 30.0], "elements": "O Si O Si O O O O O O Si O Si O O O O Si O Si O O O Si O O Si O O O O Si Si Si O O Si O Si O O O O O O O Si Si Si O Si O Si Si O Si O O O O Si O Si Si O O O O O O Si O O Hf O O O O O O O Hf O O Hf O O Hf Hf Hf Hf O O O O O Hf O O O O O Hf O Hf Hf Hf O Hf O Hf Hf O O O Hf O Hf Hf O O O O Hf O O O O O O Hf O O Hf O O Hf O O Hf Hf O O O Pa O O O O O O Pa O O O O Pa O Pa O O O O O Pa Pa O Pa O O Pa O", "tags": "1000110001011011010110111001100111110001110011100010011110000100000001001121121222111222111222112121122121211221121121122122122221122211211222111111111111111111111111111111", "positions_angstrom": [[1.663, 3.225, 10.2], [8.499, 0.38, 6.516], [6.005, 5.307, 8.108], [9.253, 5.872, 7.051], [5.049, 10.203, 12.068], [6.945, 3.834, 10.048], [2.183, 1.842, 8.297], [8.112, 10.235, 7.959], [0.698, 2.908, 6.376], [6.759, 8.701, 9.089], [9.8, 2.844, 7.223], [1.24, 8.519, 14.746], [1.004, 1.916, 9.393], [5.594, 0.103, 7.49], [3.897, 1.712, 10.781], [6.172, 2.075, 12.126], [1.512, 9.627, 7.965], [5.904, 9.584, 13.329], [10.091, 1.973, 8.56], [8.01, 7.664, 9.431], [4.297, 4.062, 9.757], [7.318, 10.379, 5.504], [6.274, 0.764, 9.929], [3.286, 3.221, 10.698], [7.275, 8.951, 12.679], [7.854, 5.862, 6.219], [1.434, 7.113, 6.202], [8.755, 6.97, 15.327], [2.919, 8.192, 9.886], [1.994, 0.681, 5.936], [9.397, 4.352, 7.59], [8.728, 9.172, 11.989], [6.17, 2.033, 13.748], [0.132, 0.924, 12.032], [4.993, 8.648, 14.252], [3.857, 6.623, 11.998], [5.011, 2.874, 6.301], [5.503, 6.865, 6.001], [4.252, 7.87, 6.009], [7.414, 6.4, 10.242], [8.896, 8.522, 10.514], [0.797, 0.82, 10.54], [9.069, 6.907, 8.314], [4.816, 9.271, 5.293], [1.486, 6.15, 10.825], [1.939, 8.354, 12.212], [7.8, 4.971, 10.891], [2.5, 8.381, 8.357], [2.096, 2.129, 6.692], [8.59, 2.023, 6.494], [2.606, 7.284, 11.21], [5.71, 4.23, 5.72], [5.738, 3.947, 8.984], [0.88, 8.921, 13.241], [3.761, 3.451, 17.536], [5.318, 1.047, 11.214], [0.965, 0.037, 13.092], [1.685, 7.072, 7.821], [0.053, 6.23, 6.083], [9.991, 10.393, 6.21], [1.025, 9.971, 6.435], [7.49, 5.046, 12.47], [6.66, 10.376, 8.671], [6.28, 5.552, 6.507], [3.852, 8.416, 7.475], [5.303, 1.534, 5.419], [3.381, 3.003, 6.267], [5.571, 2.79, 7.846], [1.128, 8.597, 5.607], [4.027, 8.343, 17.754], [5.718, 0.02, 5.866], [2.946, 6.941, 5.516], [0.893, 6.526, 16.785], [8.279, 9.366, 19.27], [6.491, 9.262, 22.812], [1.375, 9.208, 17.174], [0.741, 3.805, 16.878], [6.488, 4.015, 22.813], [8.772, 2.268, 17.744], [8.241, 3.689, 24.624], [8.241, 8.94, 24.625], [4.739, 5.129, 23.106], [1.231, 0.076, 21.023], [6.584, 8.244, 19.031], [10.087, 1.535, 20.554], [9.99, 9.263, 22.808], [1.247, 1.246, 24.571], [8.239, 10.378, 23.098], [3.894, 2.13, 15.993], [2.895, 1.425, 20.546], [4.772, 4.212, 19.165], [9.993, 1.288, 22.617], [4.741, 1.246, 24.571], [2.987, 4.016, 22.814], [5.876, 1.866, 16.558], [9.399, 4.638, 10.787], [4.741, 10.376, 23.099], [4.717, 5.34, 20.952], [1.238, 3.686, 24.632], [9.94, 8.121, 18.741], [9.852, 8.446, 12.929], [6.49, 6.539, 22.622], [2.989, 7.792, 24.203], [5.673, 5.33, 14.544], [2.989, 2.54, 24.198], [2.295, 5.066, 16.939], [9.99, 2.542, 24.199], [1.225, 5.484, 21.035], [1.178, 9.518, 19.135], [1.236, 8.94, 24.626], [1.24, 5.127, 23.106], [10.044, 6.64, 20.417], [3.128, 5.563, 18.776], [2.992, 1.293, 22.611], [1.665, 5.676, 13.445], [2.931, 6.544, 20.538], [4.736, 3.687, 24.627], [6.538, 6.794, 20.486], [4.901, 9.39, 19.237], [9.993, 4.012, 22.812], [8.233, 1.25, 24.569], [4.473, 2.653, 20.42], [1.246, 6.499, 24.575], [1.239, 10.379, 23.098], [8.195, 5.41, 20.898], [2.994, 6.542, 22.619], [2.988, 9.267, 22.816], [9.99, 6.538, 22.622], [8.242, 6.498, 24.577], [8.367, 7.9, 20.708], [6.531, 1.544, 20.449], [6.488, 1.289, 22.613], [4.741, 8.936, 24.625], [6.491, 7.79, 24.203], [6.418, 2.996, 18.989], [8.164, 0.145, 20.943], [9.99, 7.795, 24.201], [8.428, 2.659, 20.466], [3.014, 0.018, 19.09], [6.488, 2.541, 24.196], [8.242, 5.128, 23.104], [4.74, 6.496, 24.581], [4.875, 0.155, 20.941], [6.357, 5.522, 18.912], [3.338, 8.707, 15.878], [0.277, 2.426, 12.605], [4.032, 0.065, 16.093], [4.565, 7.884, 20.518], [9.136, 0.265, 11.929], [6.578, 0.262, 18.862], [9.845, 5.412, 18.883], [0.601, 4.658, 12.04], [1.456, 7.881, 20.226], [6.428, 0.431, 14.183], [3.336, 6.467, 15.662], [2.713, 3.915, 15.189], [8.226, 4.166, 18.741], [9.49, 1.187, 15.308], [3.78, 5.323, 13.774], [9.898, 4.379, 14.091], [4.704, 2.544, 14.194], [7.379, 2.816, 14.448], [3.014, 3.888, 12.134], [1.273, 2.498, 20.165], [7.83, 5.061, 14.617], [7.708, 1.074, 16.447], [10.024, 0.177, 19.089], [10.101, 8.042, 16.444], [1.954, 1.462, 15.721], [7.922, 4.58, 16.585], [0.486, 2.686, 15.18], [8.44, 9.538, 17.069]]}, "run_times": ["melt and quench of 2 cells with the learned potential PET-MAD, 64 runs (172 atoms): 2,159 to 5,336 s each on 4 vCPUs (AMD EPYC, Intel Xeon).", "r²SCAN relaxation, 128 runs (172 atoms): 265 to 5,356 s each on 16 vCPUs (AMD EPYC, Intel Xeon).", "HSE06 single point, 4 runs (172 atoms): 489 to 1,378 s each on 16 vCPUs (AMD EPYC, Intel Xeon)."]}